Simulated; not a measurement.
{"material": "amorphous SiO₂/largely crystalline HfO₂ with an oxide layer of 75% Gd and 25% Ba", "family": "dipole layers between amorphous silica and largely crystalline hafnia", "design": {"dopant": "Ba", "codopant": "Gd", "share": 75}, "added_cations_1e14_per_cm2": {"Ba": 1.81, "Gd": 5.44}, "method": "Learned potentials made this structure. NEP89 quenched the two films, and PET-MAD relaxed them, and then, with every mass set to 25 u, melted the middle of the stack at 5000 K, held it at 3200 K for 4.5 ps, cooled it to 1400 K in 9 ps and then to 100 K, and relaxed it. r²SCAN in VASP at 420 eV (PAW, Γ point, dipole correction) then relaxed it for up to 12 steps, towards 0.12 eV/Å. Atoms tagged 0 stayed where the potentials put them, and those tagged 2 moved as one body. A threshold shift is the vacuum step of a blank, which is the same stack with a layer of HfO₂, less this stack's. The learned potential is poor for open 4f shells, so it melted Y in place of Gd, and only the DFT relaxation tells the two apart. There Gd is trivalent, with its 4f electrons held in the core, so their levels are left out of the gap. Our DFT code has no PAW file of Eu, Gd or Yb with 4f in the core, so VASP calculated these cells. The undoped ones are our DFT code's.", "check_against_measurements": "This method missed its check: for six elements, differences between mean shifts were 0.32 V off, where 0.25 was allowed and predicting no change gives 0.44. That supports a large change's direction, and not its size. The other quantities are unchecked. No measured shift was compared for Ba. Measured with Gd alone, in other stacks: about −0.35 V from a cap of unknown dose, though +0.11 V without the gate's silicon overlayer (Caraveo-Frescas et al., Applied Physics Letters, 2012).", "limits": "There is no silicon channel, gate metal or fixed charge, and the layer was put at the interface by hand. The potentials have no explicit long-range electrostatics. PET-MAD's energies favour large dipoles more than r²SCAN's do, so it probably exaggerates differences between layers. The slab's free faces can set its gap. The melt's height is fixed by an assumed volume for each oxide, which the added thickness mostly repeats.", "note": "This is one small glass. Its step scatters from glass to glass by 0.6 to 1.2 V, depending on the layer, so only the mean of many is a prediction. A state's shares are of its weight inside VASP's PAW spheres, and another division would give other shares.", "zero_of_the_shifts": "The blank only adds HfO₂ to HfO₂, which should shift nothing, yet its vacuum step lies 0.26 ± 0.05 V from that of the stack with no layer, for an unknown cause. So the zero of these shifts is unsure by about that much, and those from the blank were mostly more negative than the measured ones.", "threshold_shift_of_all_cells_V": {"mean": -0.857, "standard_error": 0.074, "cells": 128, "mean_from_the_stack_with_no_layer": -0.592}, "r2SCAN": {"vacuum_step_hafnia_less_silica_eV": -1.043, "slab_gap_eV": 4.212, "highest_filled_state_shares": {"O": 0.9, "Si": 0.0, "Hf": 0.01, "Gd": 0.08, "Ba": 0.01}, "lowest_empty_state_shares": {"O": 0.15, "Si": 0.0, "Hf": 0.84, "Gd": 0.02, "Ba": 0.0}, "threshold_shift_V": -0.371, "largest_force_left_eV_per_angstrom": 0.167, "dopants": {"Ba": {"effective_coordination_number": 5.79, "oxygen_bond_angstrom": 2.757, "share_of_its_oxygens_on_Si": 0.77, "share_of_its_oxygens_on_Hf": 0.23}, "Gd": {"effective_coordination_number": 5.1, "oxygen_bond_angstrom": 2.276, "share_of_its_oxygens_on_Si": 0.52, "share_of_its_oxygens_on_Hf": 0.6}}, "Si_O_Si_bridges": 41, "oxygens_on_one_Si": 14, "O_O_bonds": 0}, "structure_from_the_learned_potentials": {"cell_angstrom": [10.5, 10.5, 29.0], "elements": "O O O O O Si Si O Si Si Si O Si Si O O O Si O Si Si O O Si Si Si O O O O O Si O O O O O O O O Si O O O Si O O O O O O O O Si O O O Si Si O Si Si Si O Si O Si O O O O O Hf O O O Hf O Hf O O O O O O O Hf O O O Hf Hf O O O O Hf O O O O O O Hf Hf O Hf O Hf O O Hf O O Hf Hf O O Hf O Hf O Hf O Hf O Hf O O Hf O Hf O O Hf O O O O O O O Hf Hf O Gd O Gd Gd Gd O Ba O Gd O O O Gd Ba O O O O", "tags": "1010110000001111001011010011000100110011101000010101110010110100101101102112222212121122122122212121111111122221112221122112111222121212212112111111111111111111111", "positions_angstrom": [[5.424, 3.218, 15.901], [6.463, 9.793, 5.213], [8.127, 3.728, 15.451], [7.145, 3.904, 5.594], [5.683, 4.281, 13.214], [9.3, 0.804, 8.956], [5.062, 9.721, 6.051], [4.737, 3.018, 6.137], [2.286, 0.317, 6.131], [1.471, 7.931, 7.4], [6.609, 5.971, 8.486], [3.157, 4.156, 7.867], [2.744, 5.749, 11.9], [6.693, 4.185, 16.118], [1.189, 8.172, 9.039], [4.924, 3.041, 10.924], [5.326, 6.929, 8.112], [5.747, 4.28, 6.329], [3.198, 4.279, 12.532], [3.699, 2.698, 7.327], [10.424, 8.515, 10.032], [3.562, 0.777, 10.926], [3.79, 0.089, 5.495], [4.571, 3.387, 12.476], [8.681, 3.822, 6.162], [6.807, 9.943, 8.481], [9.884, 10.004, 9.711], [9.611, 7.668, 14.214], [4.597, 8.189, 5.942], [6.177, 4.528, 7.88], [0.676, 4.201, 8.506], [3.895, 2.106, 10.057], [8.748, 3.639, 7.782], [8.982, 10.395, 5.274], [1.52, 6.226, 12.836], [7.0, 6.079, 10.072], [1.889, 9.407, 6.843], [8.011, 6.479, 7.766], [9.76, 2.183, 9.716], [7.675, 0.788, 8.89], [2.166, 4.262, 9.179], [4.516, 2.015, 8.546], [4.35, 1.929, 13.183], [9.978, 0.842, 7.49], [9.97, 1.032, 5.875], [5.452, 10.163, 7.591], [8.366, 7.775, 5.451], [2.448, 2.869, 9.97], [2.732, 6.909, 7.148], [10.496, 8.44, 11.683], [0.962, 0.732, 5.267], [9.128, 1.419, 14.545], [4.773, 9.899, 12.763], [9.208, 8.003, 12.658], [9.45, 2.54, 5.515], [2.49, 1.681, 7.004], [8.707, 6.478, 12.077], [7.912, 9.303, 5.792], [3.624, 0.525, 12.57], [6.44, 9.14, 9.805], [9.066, 6.73, 6.506], [8.602, 6.143, 10.492], [4.341, 6.862, 6.802], [4.889, 5.607, 5.897], [8.735, 2.203, 15.929], [9.337, 5.275, 5.824], [9.739, 3.662, 9.05], [7.967, 9.011, 12.519], [0.046, 7.358, 6.836], [2.393, 5.463, 10.284], [9.237, 4.672, 10.236], [7.828, 9.237, 7.426], [9.781, 9.377, 22.247], [1.762, 5.842, 19.786], [6.347, 5.717, 15.68], [0.394, 0.627, 21.967], [7.112, 7.626, 23.338], [5.961, 2.376, 23.777], [4.522, 2.375, 22.257], [3.153, 9.368, 23.719], [9.488, 9.273, 20.123], [0.709, 5.877, 23.783], [1.6, 4.019, 18.022], [5.962, 5.88, 23.777], [6.313, 9.34, 16.261], [7.131, 2.307, 19.565], [7.113, 4.127, 23.343], [3.152, 5.871, 23.731], [1.68, 0.784, 17.902], [0.394, 4.125, 21.97], [9.778, 2.377, 22.249], [2.87, 7.65, 19.63], [3.116, 0.625, 21.772], [5.641, 4.125, 21.961], [3.152, 2.367, 23.736], [6.87, 7.389, 17.94], [9.78, 5.877, 22.246], [4.292, 2.388, 20.015], [0.709, 2.374, 23.787], [9.672, 0.521, 18.275], [4.282, 5.871, 20.144], [4.28, 9.326, 20.066], [1.742, 2.974, 14.855], [5.531, 5.893, 18.543], [0.363, 5.879, 18.254], [4.117, 6.669, 12.141], [0.497, 9.4, 18.064], [5.643, 7.623, 21.951], [4.524, 5.873, 22.256], [3.119, 7.613, 21.771], [8.4, 2.38, 23.715], [8.277, 7.624, 19.558], [4.477, 0.45, 18.02], [1.777, 9.432, 19.69], [1.861, 7.622, 23.356], [1.859, 4.122, 23.363], [8.369, 4.127, 21.758], [9.589, 4.176, 18.28], [4.995, 6.039, 13.978], [8.369, 0.631, 21.758], [7.11, 0.627, 23.34], [9.551, 6.011, 20.031], [3.014, 0.624, 19.563], [8.4, 9.377, 23.708], [2.907, 4.08, 19.678], [1.798, 2.34, 19.933], [8.306, 0.604, 19.691], [3.116, 4.114, 21.779], [0.71, 9.374, 23.784], [4.526, 9.373, 22.249], [0.82, 9.397, 16.042], [1.861, 0.623, 23.358], [4.19, 4.327, 18.05], [0.397, 7.627, 21.962], [8.17, 4.105, 19.639], [5.961, 9.377, 23.77], [8.401, 5.88, 23.71], [9.528, 7.658, 17.916], [8.371, 7.624, 21.755], [7.039, 9.566, 19.339], [4.306, 7.532, 18.126], [5.639, 0.627, 21.955], [0.332, 2.35, 18.486], [5.513, 9.192, 18.102], [7.002, 5.81, 19.912], [2.686, 4.341, 16.118], [7.507, 1.626, 16.795], [7.52, 7.672, 15.726], [5.555, 2.361, 18.057], [0.946, 0.967, 15.051], [10.227, 2.365, 16.516], [10.312, 4.346, 13.731], [1.592, 7.584, 17.984], [1.332, 7.442, 14.988], [9.568, 2.382, 20.142], [3.387, 6.224, 15.109], [6.209, 7.536, 13.882], [5.96, 8.413, 11.743], [6.476, 0.656, 14.405], [2.272, 0.283, 13.388], [0.749, 5.725, 16.113], [6.86, 4.345, 17.784], [9.352, 7.331, 9.713]]}, "structure_after_r2SCAN": {"cell_angstrom": [10.5, 10.5, 29.0], "elements": "O O O O O Si Si O Si Si Si O Si Si O O O Si O Si Si O O Si Si Si O O O O O Si O O O O O O O O Si O O O Si O O O O O O O O Si O O O Si Si O Si Si Si O Si O Si O O O O O Hf O O O Hf O Hf O O O O O O O Hf O O O Hf Hf O O O O Hf O O O O O O Hf Hf O Hf O Hf O O Hf O O Hf Hf O O Hf O Hf O Hf O Hf O Hf O O Hf O Hf O O Hf O O O O O O O Hf Hf O Gd O Gd Gd Gd O Ba O Gd O O O Gd Ba O O O O", "tags": "1010110000001111001011010011000100110011101000010101110010110100101101102112222212121122122122212121111111122221112221122112111222121212212112111111111111111111111", "positions_angstrom": [[5.762, 2.875, 15.599], [6.463, 9.793, 5.213], [8.456, 3.395, 15.126], [7.145, 3.904, 5.594], [5.857, 4.057, 13.1], [9.306, 0.775, 8.958], [5.062, 9.721, 6.051], [4.737, 3.018, 6.137], [2.286, 0.317, 6.131], [1.471, 7.931, 7.4], [6.609, 5.971, 8.486], [3.157, 4.156, 7.867], [2.947, 5.603, 11.871], [7.033, 3.839, 15.822], [1.233, 8.166, 9.024], [4.953, 2.946, 10.848], [5.326, 6.929, 8.112], [5.747, 4.28, 6.329], [3.324, 4.107, 12.522], [3.699, 2.698, 7.327], [10.469, 8.491, 10.004], [3.641, 0.639, 10.805], [3.79, 0.089, 5.495], [4.693, 3.187, 12.426], [8.681, 3.822, 6.162], [6.807, 9.943, 8.481], [9.894, 9.972, 9.701], [9.839, 7.56, 14.132], [4.597, 8.189, 5.942], [6.177, 4.528, 7.88], [0.676, 4.201, 8.506], [3.89, 2.026, 10.029], [8.748, 3.639, 7.782], [8.982, 10.395, 5.274], [1.738, 6.116, 12.795], [7.034, 6.079, 10.068], [1.889, 9.407, 6.843], [8.011, 6.479, 7.766], [9.783, 2.156, 9.701], [7.68, 0.782, 8.896], [2.176, 4.202, 9.177], [4.516, 2.015, 8.546], [4.505, 1.696, 13.06], [9.978, 0.842, 7.49], [9.97, 1.032, 5.875], [5.452, 10.163, 7.591], [8.366, 7.775, 5.451], [2.43, 2.782, 9.947], [2.732, 6.909, 7.148], [10.63, 8.363, 11.628], [0.962, 0.732, 5.267], [9.468, 1.078, 14.26], [5.002, 9.704, 12.559], [9.371, 7.932, 12.621], [9.45, 2.54, 5.515], [2.49, 1.681, 7.004], [8.77, 6.454, 12.035], [7.912, 9.303, 5.792], [3.822, 0.29, 12.411], [6.504, 9.078, 9.762], [9.066, 6.73, 6.506], [8.657, 6.112, 10.463], [4.341, 6.862, 6.802], [4.889, 5.607, 5.897], [9.079, 1.881, 15.624], [9.337, 5.275, 5.824], [9.747, 3.632, 9.038], [8.14, 8.959, 12.494], [0.046, 7.358, 6.836], [2.494, 5.364, 10.282], [9.251, 4.636, 10.217], [7.828, 9.237, 7.426], [10.23, 8.981, 21.886], [2.195, 5.449, 19.447], [6.672, 5.393, 15.481], [0.843, 0.232, 21.607], [7.562, 7.231, 22.977], [6.41, 1.981, 23.416], [4.971, 1.98, 21.897], [3.602, 8.973, 23.359], [9.946, 8.882, 19.742], [1.158, 5.482, 23.422], [1.992, 3.628, 17.728], [6.411, 5.485, 23.416], [6.718, 9.077, 16.085], [7.546, 1.929, 19.252], [7.563, 3.732, 22.982], [3.601, 5.476, 23.37], [2.036, 0.405, 17.626], [0.844, 3.73, 21.61], [10.228, 1.982, 21.889], [3.272, 7.245, 19.29], [3.565, 0.23, 21.412], [6.091, 3.73, 21.601], [3.602, 1.972, 23.375], [7.221, 7.05, 17.725], [10.229, 5.482, 21.885], [4.696, 1.993, 19.697], [1.159, 1.979, 23.426], [10.036, 0.166, 17.923], [4.706, 5.482, 19.814], [4.708, 8.917, 19.743], [2.118, 2.563, 14.624], [5.938, 5.504, 18.232], [0.756, 5.471, 17.956], [4.359, 6.446, 12.056], [0.83, 9.023, 17.868], [6.092, 7.228, 21.591], [4.974, 5.478, 21.896], [3.568, 7.218, 21.411], [8.85, 1.985, 23.354], [8.682, 7.234, 19.246], [4.806, 0.035, 17.726], [2.214, 9.033, 19.386], [2.311, 7.227, 22.996], [2.309, 3.726, 23.002], [8.818, 3.731, 21.398], [9.986, 3.806, 17.987], [5.31, 5.835, 13.869], [8.818, 0.236, 21.397], [7.559, 0.232, 22.98], [9.98, 5.644, 19.703], [3.391, 0.245, 19.246], [8.85, 8.982, 23.347], [3.321, 3.682, 19.358], [2.203, 1.962, 19.616], [8.701, 0.241, 19.359], [3.566, 3.719, 21.418], [1.16, 8.979, 23.424], [4.975, 8.978, 21.888], [1.108, 9.066, 15.872], [2.311, 0.228, 22.998], [4.601, 3.938, 17.758], [0.846, 7.232, 21.602], [8.567, 3.717, 19.315], [6.411, 8.981, 23.41], [8.85, 5.485, 23.349], [9.871, 7.257, 17.58], [8.821, 7.229, 21.395], [7.456, 9.205, 19.06], [4.689, 7.129, 17.805], [6.089, 0.232, 21.595], [0.731, 1.973, 18.165], [5.883, 8.806, 17.881], [7.425, 5.41, 19.59], [3.125, 3.931, 15.842], [7.868, 1.294, 16.496], [7.938, 7.391, 15.571], [5.94, 1.93, 17.733], [1.214, 0.558, 14.832], [10.557, 2.084, 16.226], [10.753, 3.963, 13.61], [1.944, 7.204, 17.669], [1.673, 7.135, 14.925], [9.988, 1.984, 19.802], [3.724, 5.96, 14.983], [6.475, 7.343, 13.792], [6.148, 8.151, 11.635], [6.819, 0.316, 14.121], [2.49, -0.108, 13.178], [1.065, 5.282, 15.855], [7.262, 3.964, 17.479], [9.396, 7.304, 9.678]]}, "run_times": ["melt and quench of 2 cells with the learned potential PET-MAD, 64 runs (163 atoms): 2,073 to 5,103 s each on 4 vCPUs (AMD EPYC, Intel Xeon).", "r²SCAN relaxation in VASP, 128 runs (163 atoms): 1,079 to 4,768 s each on 16 vCPUs (AMD EPYC, Intel Xeon).", "HSE06 single point in VASP, 4 runs (163 atoms): 1,829 to 2,457 s each on 16 vCPUs (AMD EPYC, Intel Xeon)."]}